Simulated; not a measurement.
{"formula": "TiMnIrSi", "space_group": "F-43m", "property": "electronic permittivity and Born charges", "method": {"name": "HSE06 perturbation theory, with the ions held, on the structure from r²SCAN", "program": "dft", "known_error": "In our tests of HSE06 on 19 crystals without moments, the electronic permittivity was typically 2% from the measured one, and at worst 35% too low."}, "notes": ["The indices and the reflectance, at normal incidence, hold well below the gap and above the vibrations, and the polarisability is by Clausius and Mossotti's relation.", "The structure's stability wasn't tested in HSE06.", "The values leave out spin–orbit coupling.", "The remaining notes are on the crystal's structure and ground state.", "In an intermetallic compound, boride, carbide or silicide of a transition metal, the gap in r²SCAN can be too wide as well as too narrow."], "caution": "Some of these results are doubtful; see the notes after them.", "structure": {"cell": {"a": 5.88}, "sites": [["Ti", "4a", 0, 0, 0], ["Mn", "4c", 0.25, 0.25, 0.25], ["Ir", "4d", 0.75, 0.75, 0.75], ["Si", "4b", 0.5, 0.5, 0.5]], "relaxed_in": "r²SCAN", "starting_structure": "a calculated one from the Open Quantum Materials Database"}, "values": {"electronic_permittivity": 17.6, "refractive_index": 4.2, "principal_refractive_indices": [4.199, 4.199, 4.199], "birefringence": 0.0, "reflectance_below_the_gap": 0.379, "electronic_polarisability_Å3_per_formula_unit": 10.3, "electronic_permittivity_tensor": [[17.6, 0, 0], [0, 17.6, 0], [0, 0, 17.6]], "born_charges_e": [{"site": "Ti", "mean": 5.14}, {"site": "Mn", "mean": -4.11}, {"site": "Ir", "mean": -5.31}, {"site": "Si", "mean": 4.28}]}, "ground_state": {"method": "r²SCAN", "program": "dft", "energy_above_hull_meV_per_atom": 80, "magnetic_order": "none"}, "notes_on_the_results": {"notes": ["Where the gap without exact exchange is narrow or closed, as it is here, HSE06's electronic permittivity can be far off."]}, "run_times": {"this_property": ["HSE06 single point (4 atoms, 6×6×6 k-mesh): 9 s on 16 vCPUs (AMD EPYC).", "HSE06 DFPT permittivity and Born charges with their ground state (4 atoms, 6×6×6 k-mesh, further k-points of its own for the field's response): 26 s on 16 vCPUs (AMD EPYC).", "Together these used 9.3 vCPU-minutes."]}}